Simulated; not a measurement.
{"formula": "Sc2Ti4Ga3C3", "space_group": "C2/c", "property": "electric field gradients and quadrupole couplings", "method": {"name": "r²SCAN", "program": "dft", "known_error": "In our tests on 74 crystals, 83 quadrupole couplings of various elements lay typically 10% from the measured ones, and within 25% four times in five, though small ones can be far off."}, "notes": ["The gradients are for atoms at rest. Vzz is the tensor's principal value of largest size. A coupling is the size of eQVzz/h, for the isotope's tabulated quadrupole moment Q (Stone, IAEA, INDC(NDS)-0833, 2021). A site's number counts its element's sites in the structure's order."], "structure": {"cell": {"a": 9.399, "b": 5.43, "c": 13.879, "beta": 103.33}, "sites": [["Sc", "8f", 0.0458, 0.0815, 0.8953], ["Ti", "8f", 0.1102, 0.4104, 0.0806], ["Ti", "8f", 0.2258, 0.4191, 0.4194], ["Ga", "4e", 0, 0.4554, 0.25], ["Ga", "8f", 0.2297, 0.1448, 0.2506], ["C", "4c", 0.25, 0.25, 0], ["C", "8f", 0.0855, 0.2564, 0.5001]], "relaxed_in": "r²SCAN", "starting_structure": "a calculated one from the Open Quantum Materials Database"}, "values": {"sites": {"Sc": {"Vzz_1e21_V_per_m2": 2.53, "asymmetry": 0.14, "isotope": "45Sc", "quadrupole_coupling_size_MHz": 13.4, "highest_NQR_line_MHz": 2.88}, "Ti1": {"Vzz_1e21_V_per_m2": 1.39, "asymmetry": 0.09, "isotope": "49Ti", "quadrupole_coupling_size_MHz": 8.32, "highest_NQR_line_MHz": 1.78}, "Ti2": {"Vzz_1e21_V_per_m2": 1.36, "asymmetry": 0.08, "isotope": "49Ti", "quadrupole_coupling_size_MHz": 8.13, "highest_NQR_line_MHz": 1.74}, "Ga1": {"Vzz_1e21_V_per_m2": -13.2, "asymmetry": 0.23, "Vzz_axis": "at 90° to its shortest bond (to Ga)", "isotope": "69Ga", "quadrupole_coupling_size_MHz": 54.4, "highest_NQR_line_MHz": 27.4}, "Ga2": {"Vzz_1e21_V_per_m2": -13.2, "asymmetry": 0.24, "Vzz_axis": "at 90° to its shortest bond (to Ga)", "isotope": "69Ga", "quadrupole_coupling_size_MHz": 54.7, "highest_NQR_line_MHz": 27.6}, "C1": {"Vzz_1e21_V_per_m2": 1.04, "asymmetry": 0.23}, "C2": {"Vzz_1e21_V_per_m2": -0.65, "asymmetry": 0.52}}}, "ground_state": {"method": "r²SCAN", "program": "dft", "energy_above_hull_meV_per_atom": 18, "magnetic_order": "none"}, "notes_on_the_results": {"notes": ["By Löwdin's projections, Ga1's p orbital along the axis of Vzz holds 1.10 electrons, and the two across it 0.74 each on average; Ga2's p orbital along the axis of Vzz holds 1.10 electrons, and the two across it 0.74 each on average. These counts move charge from anions to cations, so they compare only between sites with like neighbours, and to about 0.03 electron. In our tests such counts followed large changes of a gradient, but not always those of about 10%.", "At Sc, Ti1, Ti2, C1 and C2, a coarser mesh of k-points may change the gradient by up to a quarter, or by 0.04 × 10²¹ V/m² where it is small."]}, "run_times": {"this_property": ["r²SCAN single point with electric field gradients, 2 runs (24 atoms): 34 s (300 k-points) and 54 s (576 k-points) on 16 vCPUs (Intel Xeon).", "r²SCAN single point (24 atoms, 300 k-points): 61 s on 16 vCPUs (Intel Xeon).", "Together these used 40 vCPU-minutes."]}}